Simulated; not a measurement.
{"material": "amorphous Sn₇₃Zn₂₀W₇ oxide", "family": "amorphous oxide semiconductors", "design": {"base": "Sn", "second": "W", "second_percent": 7, "third": "Zn", "third_percent": 20, "fourth": null, "fourth_percent": 0}, "nominal_atomic_percent": {"O": 65.16, "Sn": 25.44, "W": 2.44, "Zn": 6.97}, "method": "The learned potential PET-MAD-S 1.6 cooled 6 melts of about 100 atoms (starting temperature 3100 to 3600 K) at 69 to 220 K/ps, with its pressure corrected to DFT's, to 45% of their starting temperature, and then to 300 K in a few ps. r²SCAN+rVV10 then relaxed each glass's atoms and volume at 0 K. Springs kept the hot anions from pairing. So fast a quench leaves more disorder than a real glass has, and the composition may really crystallise or unmix. VASP then calculated the cells in r²SCAN+rVV10 at one k-point, without spin. A cell counts as relaxed if no force is over 0.15 eV/Å. A learned potential proposes how the ions follow a strain or a field, and directions in which it slides are pinned. That can leave one cell's modulus a fifth too high. The moduli are Voigt's averages, an upper bound. Neighbours are counted within 1.32 times the cation's usual distance to its three nearest anions, and their means are over the cations. The mean bond length averages each kind of bond's median. The formation energy is from the elements' crystals and molecules, whose runs had their own cutoff and k-meshes, with no correction. The electrons' responses are plain r²SCAN's. ε∞ is from our DFT code, by perturbation theory on a 3×3×3 mesh, with the cells as VASP had relaxed them. The ions' part of κ is VASP's, with Born charges from a finite field at one k-point. The spectrum is VASP's, of independent electrons on a 3×3×3 mesh, with the empty bands raised by HSE06's shift. Tauc's line is fitted where α is 30,000 to 200,000 per cm, and no gap is given where it ends well below the cells' lowest transitions. The index is at 633 nm, from our DFT code's ε∞, with that spectrum's dispersion.", "check_against_measurements": {"summary": "Against measurements on dense films and bulk glasses of oxides and oxynitrides, this method's mean error, and its root-mean-square error in a change, were: density 1% low and 5% (45 cases); Young's modulus 18% low and 21% (29 cases); index 1% high and 3% (34 cases); dielectric constant κ 3% low and 37% (76 cases); Tauc gap 13% low and 23% (31 cases, and 1 with no value). Over amorphous materials of all sorts, they were 1% high and 2% for 50 bond lengths, and 1% high and 13% for 53 coordination numbers. No formation energy or thermal conductivity was compared. Those cases had ε∞ from VASP's finite field at one k-point, so the index and κ with our DFT code's ε∞ haven't been compared with measurements.", "properties": {"density": {"bar": "met", "least_change_taken_as_resolved": "12%"}, "Young's modulus": {"bar": "missed, with an error in a change of 21% (23% among films), against a bar of 11% and 64% for predicting no change", "least_change_taken_as_resolved": "26%"}, "refractive index": {"bar": "missed, with an error in a change of 4.1% among films, against a bar of 3.5% and 19% for predicting no change", "least_change_taken_as_resolved": "7%"}, "dielectric constant κ": {"bar": "missed, with an error in a change of 37% (45% among films), against a bar of 15% and 90% for predicting no change", "least_change_taken_as_resolved": "57%"}, "mean bond length": {"bar": "missed, with an error in a change of 2.7% among films, against a bar of 2% and 22% for predicting no change", "least_change_taken_as_resolved": "4%"}, "mean coordination number": {"bar": "missed, with an error in a change of 13% (15% among films), against a bar of 10% and 69% for predicting no change", "least_change_taken_as_resolved": "17%"}}}, "density_g_per_cm3": {"mean": 6.486, "standard_error": 0.041, "cells": 6}, "youngs_modulus_gpa": {"mean": 114.662, "standard_error": 4.335, "cells": 6}, "refractive_index": {"mean": 2.124, "standard_error": 0.014, "cells": 4}, "static_dielectric_constant": {"mean": 15.916, "standard_error": 0.704, "cells": 4}, "tauc_gap_ev": {"mean": 2.819, "standard_error": 0.043, "cells": 4}, "mean_coordination": {"mean": 5.557, "standard_error": 0.059, "cells": 6}, "mean_bond_length_angstrom": {"mean": 2.044, "standard_error": 0.004, "cells": 6}, "formation_energy_ev_per_atom": {"mean": -1.766, "standard_error": 0.006, "cells": 6}, "reuss_lower_bound_on_youngs_modulus_gpa": 106.633, "neighbours": {"O": {"Sn": {"number": 2.267, "median_distance_angstrom": 2.067}, "W": {"number": 0.211, "median_distance_angstrom": 1.869}, "Zn": {"number": 0.491, "median_distance_angstrom": 2.012}}, "Sn": {"O": {"number": 5.824, "median_distance_angstrom": 2.067}}, "W": {"O": {"number": 5.533, "median_distance_angstrom": 1.869}}, "Zn": {"O": {"number": 4.595, "median_distance_angstrom": 2.012}}}, "spectrum": {"note": "Near and below the gap it includes the defect states that so fast a quench leaves.", "photon_energy_ev": [1.8, 2.3, 2.8, 3.3, 3.8, 4.3, 4.8, 5.3, 5.8], "epsilon_2": [0.0, 0.011, 0.074, 0.265, 0.581, 1.023, 1.528, 2.013, 2.44]}, "notes_on_the_results": {"remarks": ["1 of the 6 melts showed Bragg peaks at first, and ended amorphous only when cooled again, faster.", "HSE06's highest filled and lowest empty levels at Γ, which may be a defect's, lie 2.69, 2.38, 2.53, 2.28 eV apart in the cells. It puts the six levels on each side of the gap 1.14 eV further apart, on average, than r²SCAN does.", "Tauc's line is fitted to the cells' mean r²SCAN spectrum of independent electrons, raised by that much, where α is 30,000 to 200,000 cm⁻¹. α first reaches 10,000 cm⁻¹ at 3.05 eV and 100,000 cm⁻¹ at 4.35 eV.", "The cells' own indices are 2.089, 2.138, 2.116, 2.153, and those cells' mean density is 6.520 g/cm³."]}, "run_times": ["r²SCAN response to a field in our DFT code, 4 runs (100 to 101 atoms): 29 to 33 s each on one H100."]}